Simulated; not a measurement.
{"formula": "AuIn5", "space_group": "C2/m", "property": "Mössbauer parameters", "of": {"nucleus": "197Au"}, "method": {"name": "r²SCAN", "program": "dft", "known_error": "Those of linear gold(I) were 11 to 38% too small, and those of square-planar gold(III) up to 1.9 mm/s off, most of all where the measured one is near zero."}, "notes": ["Spin–orbit coupling is left out, which can move the gradients at and beside Au and In. In our tests it moved some heavy elements' by next to nothing, and Bi's in Bi₂Se₃ by over half.", "The line was fitted to shifts from −1.47 to +2.45 mm/s, so one outside that range may be further off."], "caution": "The crystal's structure or ground state is in some doubt; see the notes after the results.", "structure": {"cell": {"a": 13.646, "b": 3.239, "c": 9.5, "beta": 134.11}, "sites": [["Au", "2a", 0, 0, 0], ["In", "2c", 0, 0, 0.5], ["In", "4i", 0.2823, 0, 0.6697], ["In", "4i", 0.3881, 0, 0.1224]], "relaxed_in": "r²SCAN", "starting_structure": "a calculated one from the Alexandria database"}, "values": {"sites": {"Au": {"isomer_shift_mm_per_s": null, "quadrupole_splitting_mm_per_s": -0.7, "Vzz_1e21_V_per_m2": -6.51, "asymmetry": 0.33, "Vzz_axis": "at 34° to its shortest bond (to In)"}}}, "ground_state": {"method": "r²SCAN", "program": "dft", "energy_above_hull_meV_per_atom": null, "magnetic_order": "none"}, "notes_on_the_results": {"notes": ["The parameters are for atoms at rest. Velocities are for the γ ray of 77.3 keV. The splitting has the sign of eQVzz, for the ground level's tabulated quadrupole moment Q of +547 mb (Stone, IAEA, INDC(NDS)-0833, 2021).", "At Au the isomer shift comes out as +3.40 mm/s.", "At Au, a coarser mesh of k-points changes the quadrupole splitting by 0.05 mm/s.", "By Löwdin's projections in the DFT code, Au's d orbitals hold 9.64 electrons, and dxy + dx²−y² − (dxz + dyz)/2 − dz² is +0.02, with z along the axis of Vzz. These counts move charge from anions to cations, so they compare only between sites with like neighbours, and to about 0.03 electron. A positive imbalance makes Vzz more positive, but uneven p orbitals, which aren't counted, often outweigh it.", "The isomer shift is against a source in Pt, from the density at the nucleus by a straight line that is fitted to the measured shifts of 12 sites. It misses those by nearly a fifth of their range, so the shift isn't given as a value.", "The remaining notes are on the crystal's structure and ground state.", "The crystal's relaxation moved far from the starting structure.", "We don't give the energy above the hull, which is in doubt."]}, "run_times": {"this_property": ["r²SCAN single point with electric field gradients (6 atoms, 2,592 k-points): 73 s on 4 vCPUs (Intel Xeon).", "r²SCAN single point with electric field gradients on a coarser k-mesh as a check (6 atoms, 1,344 k-points): 36 s on 4 vCPUs (Intel Xeon).", "r²SCAN single point (6 atoms, 600 k-points): 29 s on 4 vCPUs (AMD EPYC).", "Together these used 9.2 vCPU-minutes."]}}